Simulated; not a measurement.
{"formula": "AgPd(SO4)2", "space_group": "C2/m", "property": "effective masses", "method": {"name": "r²SCAN without spin–orbit coupling or phonons, as the bare bands' conductivity masses, averaged over each edge's carriers at 300 K", "program": "The DFT code and BoltzTraP2 26.3.1", "known_error": "We have no test on magnets, whose masses depend strongly on the functional."}, "notes": ["A carrier's mass is the harmonic mean over directions.", "The distance to the next band is the least at one k-point, among the states within 0.1 eV of the edge.", "The moments are held in their order, which a real crystal may have lost at 300 K. Another order, even of nearly the same energy, can halve or double a heavy mass.", "The remaining notes are on the crystal's structure and ground state.", "r²SCAN can choose the wrong magnetic order, or give one to a crystal that really has none."], "caution": "Some of these results are doubtful; see the notes after them.", "values": {"electron_mass_mₑ": 2.1, "electron_masses_by_direction_mₑ": {"along b": 1.2, "at 16° from [10−1]": 2.0, "at 24° from [101]": 11}, "electron_density_of_states_mass_mₑ": 3.2, "effective_density_of_conduction_states_at_300_K_per_cm3": 1.5e+20, "distance_to_the_next_conduction_band_of_its_spin_eV": 0.51, "hole_mass_mₑ": 1.7, "hole_masses_by_direction_mₑ": {"at 9° from [10−1]": 0.89, "along b": 2.4, "at 17° from [101]": 4.3}, "hole_density_of_states_mass_mₑ": 2.9, "effective_density_of_valence_states_at_300_K_per_cm3": 1.3e+20, "distance_to_the_next_valence_band_of_its_spin_eV": 0.15}, "structure": {"cell": {"a": 8.281, "b": 5.158, "c": 7.241, "beta": 88.09}, "sites": [["Ag", "2a", 0, 0, 0], ["Pd", "2c", 0, 0, 0.5], ["S", "4i", 0.3614, 0, 0.7185], ["O", "4i", 0.2643, 0, 0.5548], ["O", "4i", 0.2767, 0, 0.8966], ["O", "8j", 0.0286, 0.2629, 0.2872]], "relaxed_in": "r²SCAN", "starting_structure": "a calculated one, made by putting other elements into a structure from the Materials Project or the Crystallography Open Database and relaxing it with the learned potential PET-OMat"}, "ground_state": {"method": "r²SCAN", "program": "dft", "energy_above_hull_meV_per_atom": 0, "magnetic_order": "antiferromagnetic"}, "notes_on_the_results": {"notes": ["The gap of these bands, 0.35 eV, is well under HSE06's, 1.23, but HSE06 can overstate the gaps of such compounds, so either may be the nearer.", "The real crystal may be a metal, without these band edges.", "The magnetic cell is twice as large as the crystal's primitive cell. That folds the bands, so the next band can be the same one, brought from another wavevector.", "The remaining notes are on the crystal's structure and ground state.", "Without a U, the gap in r²SCAN of a compound with moments on an open d shell can be several times too narrow."]}, "run_times": {"this_property": ["r²SCAN single point with band energies, 6 runs (24 atoms, 288 k-points, spin-polarised): from 30 s (bands at 58 k-points) to 83 s (bands at 320 k-points) on 16 vCPUs (AMD EPYC), summing to 5.8 min.", "BoltzTraP2, band interpolation and Boltzmann transport (24 atoms, 10 bands, 571 irreducible k-points): 8 s on 4 vCPUs (Intel Xeon).", "Together these used 93 vCPU-minutes."]}}